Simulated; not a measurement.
{"formula": "RbSO2F", "space_group": "P2_1/m", "property": "refractive index and optical absorption", "method": {"name": "r²SCAN by independent particles, moved to HSE06's gap, without excitons, local fields, phonons or spin–orbit coupling", "program": "dft", "known_error": "In our tests on 54 crystals with direct gaps over 1.2 eV, it missed the refractive index measured below the gap by 3% on average, while Abbe numbers were about a quarter too high, and absorption near the edge was often only half the measured."}, "notes": ["Local fields, which are strong in a molecule or a molecular ion, would lower the index most along its bonds, and can halve the birefringence.", "Coordinates of k are in the reciprocal axes of the conventional cell.", "The remaining notes are on the crystal's structure and ground state.", "The gap in r²SCAN is typically 20 to 30% too narrow, by our tests."], "values": {"refractive_index_at_long_wavelengths": 1.54, "electronic_permittivity": 2.36, "refractive_index_at_589_nm": 1.55, "refractive_index_at_589_nm_by_polarisation": {"at 14° from c": 1.48, "at 30° from a": 1.58, "along b": 1.6}, "birefringence_at_long_wavelengths": 0.118, "birefringence_at_589_nm": 0.125, "abbe_number": 52, "onset_of_direct_absorption_at_1_per_μm_eV": 5.81, "onset_above_band_gap_eV": 0.0, "onset_of_direct_absorption_at_10_per_μm_eV": 5.89, "direct_absorption_at_589_nm_per_μm": 0, "efficiency_of_an_ideal_solar_cell_0.5_μm_thick_by_direct_absorption_percent": 0.0}, "structure": {"cell": {"a": 4.78, "b": 5.918, "c": 7.058, "beta": 106.19}, "sites": [["Rb", "2e", 0.1623, 0.25, 0.2852], ["S", "2e", 0.3966, 0.25, 0.8243], ["O", "4f", 0.3308, 0.0447, 0.7026], ["F", "2e", 0.7831, 0.25, 0.8737]], "relaxed_in": "r²SCAN", "starting_structure": "a calculated one from the Materials Project"}, "ground_state": {"method": "r²SCAN", "program": "dft", "energy_above_hull_meV_per_atom": 53, "magnetic_order": "none"}, "notes_on_the_results": {"notes": ["Every transition is moved up by 1.17 eV, which makes the least direct gap 5.81 eV, as in HSE06. That is also its band gap.", "The transition across r²SCAN's least direct gap, at the zone-boundary point k = (0.5, 0, −0.5), is weak: its Kane energy 2|p|²/m is 0.79 eV, as a mean over polarisations. The first transition at that point whose mean Kane energy is 1 eV or more lies 2.48 eV higher. But absorption is strong just above that gap, so the transition across the least direct gap doesn't describe the edge.", "Some polarisation reaches 1 per μm at 5.81 eV, and at 6.96 eV all of them do, a spread of 1.15 eV. The first polarisation lies perpendicular to the bc plane and the last at 26° from c, 62° apart.", "Up to 13 eV, the mean ε₂, smoothed, has 5 peaks, of which the lowest in energy and the most prominent are 1.1 at 6.1 eV, 2.7 at 8.5 eV, 2.0 at 9.2 eV and 2.8 at 12.1 eV.", "The onsets share the error of HSE06's gap. In our tests on crystals other than halides to which it gave 4 to 6 eV, HSE06 missed 14 measured band gaps by 0.4 eV on average, nearly always too narrow, and 28 edges of absorption by as much, either way."]}, "run_times": {"this_property": ["HSE06 single point with band energies (10 atoms, 30 k-points, bands at 7 k-points): 13 s on 16 vCPUs (AMD EPYC).", "r²SCAN single point with independent-particle optics, 2 runs (10 atoms, 90 k-points): 9 s (1 k-point for the optics, 23 empty bands) and 3.3 min (38 empty bands) on 4 vCPUs (AMD EPYC).", "Together these used 17 vCPU-minutes."]}}